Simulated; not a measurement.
{"material": "amorphous Al₀.₆Si₀.₄O₁.₀₃N₀.₄₄ on InP", "family": "amorphous insulators on silicon, germanium and other cubic channels", "design": {"channel": "InP", "host": "Al", "guest": "Si", "share": 0.4, "nitrogen": 0.3}, "what": "one cell of amorphous Al₀.₆Si₀.₄O₁.₀₃N₀.₄₄", "formula": "Al30N22O52Si20", "method": "Quenched from the melt with the learned potential PET-MAD, which also gave the vibrations, and relaxed with its cell in r²SCAN (our DFT code). The gap with vibrations is from one snapshot, so its difference from the gap at rest is noisy. A gap is at Γ. It passes over one filled level for every 20 anions, and up to as many empty ones that are spread over fewer than ten atoms. The optical permittivity is from r²SCAN in VASP.", "check_against_measurements": {"summary": "This method failed its check, against internal photoemission from one group on 12 channels and photoemission from seven groups on silicon. Between channels, a change in the insulator's conduction edge over the channel's valence edge was 0.68 eV off (root mean square), where 0.5 was allowed and predicting no change gives 0.70. A change of insulator was 0.69 eV off for electrons, against 0.64, and 0.87 for holes, against 0.92. Without silica, both were about twice as far off as predicting no change. Against internal photoemission, the conduction edges of insulators other than silica lay 0.5 eV too low on silicon, on average, and 0.5 eV too high on germanium. Barriers for holes were 0.7 eV too high on average, and Al₂O₃'s and HfO₂'s on silicon 0.9 to 2.3 eV too high. Nine of the alloy channels weren't compared, SiGe among them. The channel's gap, which the barrier for electrons subtracts, is unchecked, as are the density, the permittivity and the bonds.", "properties": {}}, "caveats": ["By our own rule, a cell is partly crystallised if its cations' strongest Bragg peak is over half a perfect crystal's. Glassy ones have 0.15 to 0.4 of it, and some lie between.", "The hybrid's gaps of these glasses can miss those of real films by about 2 eV either way. Silica's is 9.9 eV against a measured 8.9 (Afanas'ev and Stesmans, 2000)."], "quench_ps": 13.8, "partly_crystallised": false, "density_g_cm3": 2.585, "optical_permittivity_zz": 2.737, "gap_ev": {"r2scan": 3.764, "hse06": 4.691, "dielectric_dependent_pbe0": 6.475, "dielectric_dependent_pbe0_with_vibrations": 6.223}, "cations": {"Al": {"anions_around": 4.2, "median_bond_angstrom": 1.833}, "Si": {"anions_around": 3.95, "median_bond_angstrom": 1.67}}, "largest_force_left_ev_angstrom": 0.031, "structure_from_learned_potential": {"lattice_angstrom": [[11.764, 0.0, 0.0], [0.0, 11.764, 0.0], [0.0, 0.0, 11.764]], "sites_fractional": [["Si", 0.9086, 0.0261, 0.0351], ["O", 0.7681, 0.2931, 0.0128], ["N", 0.9876, 0.0673, 0.143], ["O", 0.1334, 0.7615, 0.4038], ["N", 0.7446, 0.5522, 0.4768], ["O", 0.0016, 0.2012, 0.5259], ["O", 0.1619, 0.571, 0.744], ["Si", 0.0451, 0.5272, 0.6846], ["N", 0.5434, 0.7086, 0.1692], ["O", 0.9377, 0.7147, 0.1393], ["O", 0.6827, 0.5141, 0.0967], ["N", 0.275, 0.7671, 0.1999], ["N", 0.4901, 0.0608, 0.859], ["N", 0.7288, 0.6782, 0.6945], ["Al", 0.2148, 0.5868, 0.8874], ["O", 0.573, 0.1778, 0.0442], ["Al", 0.2972, 0.7504, 0.0437], ["Al", 0.5881, 0.8595, 0.5414], ["Si", 0.1006, 0.0893, 0.2108], ["Si", 0.6233, 0.5844, 0.1987], ["O", 0.9211, 0.8919, 0.001], ["Si", 0.5001, 0.1922, 0.9255], ["Si", 0.3525, 0.2617, 0.4371], ["Al", 0.8168, 0.8045, 0.6488], ["Si", 0.623, 0.23, 0.3148], ["Si", 0.0912, 0.2449, 0.432], ["Al", 0.8612, 0.0729, 0.7795], ["O", 0.3495, 0.0243, 0.6455], ["N", 0.9403, 0.5342, 0.7794], ["Al", 0.369, 0.9718, 0.907], ["Al", 0.3972, 0.4874, 0.9845], ["Al", 0.0682, 0.406, 0.0253], ["O", 0.9191, 0.4586, 0.0013], ["O", 0.5182, 0.9806, 0.487], ["Si", 0.9554, 0.2867, 0.624], ["Si", 0.4765, 0.0224, 0.3582], ["Al", 0.7384, 0.7076, 0.4216], ["N", 0.5129, 0.5497, 0.5384], ["O", 0.7211, 0.4737, 0.8653], ["O", 0.2922, 0.4778, 0.5456], ["Si", 0.9634, 0.567, 0.9187], ["N", 0.4394, 0.2848, 0.5516], ["Al", 0.6259, 0.464, 0.4227], ["N", 0.6487, 0.3037, 0.4338], ["Si", 0.8677, 0.7693, 0.033], ["O", 0.3625, 0.3792, 0.3433], ["Al", 0.2969, 0.5121, 0.4008], ["N", 0.22, 0.2627, 0.4923], ["O", 0.1904, 0.7555, 0.9331], ["N", 0.3621, 0.6664, 0.3848], ["Si", 0.4623, 0.3999, 0.2383], ["Al", 0.263, 0.3082, 0.857], ["O", 0.0722, 0.3855, 0.653], ["Al", 0.4426, 0.1117, 0.5596], ["Al", 0.7698, 0.4383, 0.0072], ["N", 0.5565, 0.4953, 0.2892], ["O", 0.6019, 0.0857, 0.3158], ["O", 0.5748, 0.138, 0.6441], ["O", 0.7243, 0.2044, 0.2175], ["Al", 0.2202, 0.3588, 0.6158], ["O", 0.3581, 0.8941, 0.0368], ["O", 0.4112, 0.439, 0.1214], ["Al", 0.0672, 0.4587, 0.283], ["Al", 0.0422, 0.1972, 0.8423], ["O", 0.5632, 0.9226, 0.6905], ["O", 0.4469, 0.7784, 0.5837], ["O", 0.5849, 0.2749, 0.8519], ["O", 0.0913, 0.5552, 0.971], ["Al", 0.8849, 0.6531, 0.2602], ["Al", 0.4122, 0.8873, 0.6798], ["O", 0.9471, 0.0872, 0.9112], ["O", 0.3234, 0.3714, 0.7254], ["O", 0.694, 0.8949, 0.2564], ["O", 0.0976, 0.0218, 0.6434], ["O", 0.0995, 0.1577, 0.3263], ["Si", 0.601, 0.4087, 0.8203], ["O", 0.3737, 0.2416, 0.9368], ["O", 0.8689, 0.3772, 0.5698], ["Al", 0.4325, 0.7597, 0.2654], ["O", 0.7346, 0.8358, 0.5254], ["Si", 0.671, 0.7813, 0.1825], ["N", 0.7297, 0.6689, 0.2606], ["O", 0.0864, 0.3803, 0.1633], ["Si", 0.5917, 0.0474, 0.7552], ["O", 0.1052, 0.2986, 0.9306], ["O", 0.5027, 0.478, 0.883], ["O", 0.2218, 0.0388, 0.1849], ["Si", 0.2077, 0.8523, 0.8346], ["N", 0.9264, 0.2101, 0.7387], ["Al", 0.3134, 0.9262, 0.1812], ["O", 0.3432, 0.6276, 0.9761], ["N", 0.4339, 0.9177, 0.2764], ["Al", 0.7968, 0.6022, 0.8053], ["N", 0.8689, 0.673, 0.9273], ["O", 0.9305, 0.5218, 0.3148], ["Al", 0.6604, 0.5606, 0.6143], ["O", 0.2666, 0.4442, 0.9245], ["O", 0.8824, 0.9307, 0.7231], ["N", 0.7681, 0.0573, 0.0701], ["O", 0.1276, 0.8133, 0.7342], ["N", 0.6037, 0.4137, 0.6759], ["O", 0.0405, 0.3685, 0.3987], ["O", 0.9593, 0.7934, 0.5909], ["O", 0.355, 0.8398, 0.8069], ["Al", 0.8946, 0.4838, 0.467], ["Al", 0.0137, 0.7144, 0.4793], ["N", 0.1816, 0.5576, 0.311], ["Al", 0.4279, 0.4326, 0.6214], ["Al", 0.7131, 0.0329, 0.2149], ["O", 0.7336, 0.7944, 0.0615], ["Al", 0.596, 0.2819, 0.5827], ["O", 0.1843, 0.2046, 0.7647], ["N", 0.3955, 0.1303, 0.4024], ["Si", 0.2206, 0.6951, 0.3193], ["O", 0.5759, 0.7439, 0.4295], ["O", 0.0075, 0.5727, 0.5509], ["Si", 0.465, 0.6752, 0.4869], ["Si", 0.7093, 0.1889, 0.0705], ["Al", 0.2138, 0.0636, 0.7197], ["O", 0.8931, 0.7257, 0.3919], ["N", 0.2198, 0.9932, 0.8618], ["Al", 0.0259, 0.9006, 0.6712], ["O", 0.7167, 0.0646, 0.799], ["O", 0.5181, 0.2751, 0.2384]]}, "structure_after_r2scan": {"lattice_angstrom": [[11.705, -0.306, 0.15], [-0.306, 11.544, 0.001], [0.15, 0.001, 11.947]], "sites_fractional": [["Si", 0.909, 0.0223, 0.0237], ["O", 0.7453, 0.2987, 0.0229], ["N", 0.9517, 0.0491, 0.1642], ["O", 0.1426, 0.7611, 0.4039], ["N", 0.7462, 0.5644, 0.4803], ["O", 0.9892, 0.1967, 0.5336], ["O", 0.1725, 0.5741, 0.7423], ["Si", 0.0532, 0.5337, 0.6824], ["N", 0.5562, 0.723, 0.1741], ["O", 0.9487, 0.712, 0.1398], ["O", 0.6885, 0.5294, 0.096], ["N", 0.2768, 0.7601, 0.1994], ["N", 0.4859, 0.059, 0.8516], ["N", 0.73, 0.6796, 0.7002], ["Al", 0.2232, 0.5861, 0.8853], ["O", 0.5613, 0.1611, 0.0412], ["Al", 0.2932, 0.7506, 0.0452], ["Al", 0.5864, 0.8653, 0.5397], ["Si", 0.0743, 0.0611, 0.2278], ["Si", 0.6296, 0.5968, 0.199], ["O", 0.9415, 0.8902, 0.9958], ["Si", 0.4969, 0.1879, 0.9237], ["Si", 0.347, 0.2552, 0.437], ["Al", 0.8122, 0.8103, 0.6495], ["Si", 0.6288, 0.2279, 0.3163], ["Si", 0.0832, 0.2309, 0.4366], ["Al", 0.8581, 0.0769, 0.7817], ["O", 0.3453, 0.0204, 0.6494], ["N", 0.9454, 0.5394, 0.7749], ["Al", 0.363, 0.9705, 0.9052], ["Al", 0.4031, 0.493, 0.9878], ["Al", 0.0595, 0.402, 0.0223], ["O", 0.9155, 0.4503, 0.9916], ["O", 0.5007, 0.9741, 0.4898], ["Si", 0.9513, 0.2917, 0.6259], ["Si", 0.471, 0.0243, 0.3615], ["Al", 0.7438, 0.72, 0.4224], ["N", 0.5165, 0.5504, 0.5328], ["O", 0.7232, 0.4745, 0.8627], ["O", 0.2951, 0.4719, 0.5415], ["Si", 0.9672, 0.5631, 0.9129], ["N", 0.4377, 0.2813, 0.5466], ["Al", 0.627, 0.4736, 0.4195], ["N", 0.654, 0.3146, 0.4285], ["Si", 0.8815, 0.765, 0.0349], ["O", 0.3651, 0.3722, 0.3397], ["Al", 0.2971, 0.5037, 0.3982], ["N", 0.2125, 0.2568, 0.4927], ["O", 0.1876, 0.75, 0.9375], ["N", 0.366, 0.6642, 0.3807], ["Si", 0.4698, 0.3984, 0.2361], ["Al", 0.268, 0.31, 0.856], ["O", 0.073, 0.3894, 0.6488], ["Al", 0.4363, 0.1088, 0.5565], ["Al", 0.7633, 0.4437, 0.0052], ["N", 0.5596, 0.5027, 0.2879], ["O", 0.5963, 0.0934, 0.3442], ["O", 0.572, 0.1404, 0.6381], ["O", 0.7272, 0.1881, 0.2142], ["Al", 0.2199, 0.3517, 0.6177], ["O", 0.3511, 0.9001, 0.0379], ["O", 0.4188, 0.4363, 0.1209], ["Al", 0.061, 0.4506, 0.2833], ["Al", 0.0447, 0.2037, 0.8351], ["O", 0.559, 0.9222, 0.6862], ["O", 0.4415, 0.7703, 0.5843], ["O", 0.5855, 0.2751, 0.853], ["O", 0.0941, 0.5484, 0.9636], ["Al", 0.8931, 0.6571, 0.2649], ["Al", 0.4063, 0.882, 0.6769], ["O", 0.9569, 0.0891, 0.9082], ["O", 0.3259, 0.3751, 0.7228], ["O", 0.721, 0.9174, 0.2554], ["O", 0.0992, 0.0224, 0.6472], ["O", 0.0799, 0.1252, 0.3435], ["Si", 0.6006, 0.4108, 0.8177], ["O", 0.3704, 0.2359, 0.9336], ["O", 0.8678, 0.3804, 0.5706], ["Al", 0.4357, 0.7643, 0.2609], ["O", 0.7352, 0.8442, 0.5286], ["Si", 0.6871, 0.7984, 0.189], ["N", 0.7383, 0.6809, 0.2653], ["O", 0.0699, 0.3805, 0.1587], ["Si", 0.5873, 0.0509, 0.7481], ["O", 0.1084, 0.2987, 0.9293], ["O", 0.5072, 0.4811, 0.8848], ["O", 0.1887, 0.0107, 0.1849], ["Si", 0.1976, 0.8485, 0.8388], ["N", 0.9248, 0.2189, 0.7439], ["Al", 0.3075, 0.9249, 0.1836], ["O", 0.3495, 0.6336, 0.9778], ["N", 0.4297, 0.923, 0.2724], ["Al", 0.8028, 0.6059, 0.8045], ["N", 0.8756, 0.6687, 0.9304], ["O", 0.9319, 0.5233, 0.3248], ["Al", 0.6587, 0.5656, 0.6155], ["O", 0.2756, 0.4463, 0.9226], ["O", 0.8779, 0.9322, 0.73], ["N", 0.7721, 0.0583, 0.0489], ["O", 0.1083, 0.8077, 0.7479], ["N", 0.5994, 0.4161, 0.675], ["O", 0.0375, 0.3467, 0.3857], ["O", 0.9561, 0.8012, 0.5898], ["O", 0.3437, 0.8353, 0.8037], ["Al", 0.8879, 0.4946, 0.4743], ["Al", 0.0179, 0.724, 0.4814], ["N", 0.1822, 0.5478, 0.3141], ["Al", 0.4302, 0.4315, 0.6168], ["Al", 0.7905, 0.0436, 0.2029], ["O", 0.7524, 0.8001, 0.0685], ["Al", 0.5961, 0.2856, 0.5748], ["O", 0.1859, 0.2089, 0.7593], ["N", 0.3781, 0.1206, 0.405], ["Si", 0.2248, 0.6883, 0.3207], ["O", 0.5787, 0.7515, 0.4293], ["O", 0.0131, 0.5803, 0.5523], ["Si", 0.465, 0.6745, 0.4833], ["Si", 0.6975, 0.1779, 0.0672], ["Al", 0.2148, 0.0625, 0.7241], ["O", 0.9025, 0.7373, 0.3914], ["N", 0.2152, 0.9921, 0.8634], ["Al", 0.0208, 0.9012, 0.681], ["O", 0.7127, 0.0701, 0.7903], ["O", 0.5319, 0.2768, 0.235]]}, "run_times": ["r²SCAN and HSE06 on the channel's crystal in our DFT code (8 atoms): 28 s on 16 vCPUs (AMD EPYC).", "melt, quench and vibrations of the glass with PET-MAD, 6 runs (124 atoms): 3,126 to 3,215 s each on 4 vCPUs (AMD EPYC).", "r²SCAN relaxation of the glass in our DFT code, 6 runs (124 atoms): 217 to 723 s each on 16 vCPUs (AMD EPYC).", "levels of the glass in our DFT code, once with HSE06 and twice with dielectric-dependent PBE0, 6 runs (124 atoms): 172 to 326 s each on 16 vCPUs (AMD EPYC, Intel Xeon).", "melt and quench of the insulator on the channel with PET-MAD, 10 runs (272 atoms): 812 to 1,761 s each on 16 vCPUs (AMD EPYC, Intel Xeon).", "r²SCAN relaxation of the stack in our DFT code, 10 runs (272 atoms): 129 to 688 s each on 16 vCPUs (AMD EPYC, Intel Xeon)."]}